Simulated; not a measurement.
{"formula": "ZnAs", "space_group": "Pbca", "property": "relaxed structure and ground state", "method": {"name": "vdW-DF3-opt2", "program": "VASP 6.6.1", "in_general": "The crystal is relaxed with density functional theory in VASP, a plane-wave PAW code, using vdW-DF3-opt2, a nonlocal van der Waals functional, with spin. DFT starts from a learned potential's guess (PET-MAD or PET-OMat) where that lies near the starting structure, and from the starting structure too where the guess goes far. A few collinear magnetic orders are tried wherever a moment survives, and the relaxation keeps the starting symmetry unless such an order lowers it. All this is at 0 K, for perfectly ordered crystals, without zero-point energy, spin–orbit coupling or a Hubbard U. VASP gives the energies, forces and stresses, and our own optimiser moves the atoms and the cell, with the stress corrected for the finite cutoff."}, "structure": {"cell": {"a": 5.716, "b": 7.261, "c": 7.565}, "sites": [["Zn", "8c", 0.0421, 0.1172, 0.1332], ["As", "8c", 0.1369, 0.5745, 0.8978]], "relaxed_in": "vdW-DF3-opt2", "starting_structure": "a measured one from the Crystallography Open Database", "before_relaxation": {"space_group": "Pbca", "cell": {"a": 5.673, "b": 7.275, "c": 7.557}, "sites": [["Zn", "8c", 0.0414, 0.1202, 0.1355], ["As", "8c", 0.1382, 0.5727, 0.8992]]}}, "values": {"volume_Å3_per_atom": 19.62, "density_g_per_cm3": 5.94, "formation_energy_eV_per_atom": -0.128, "band_gap_eV": 0.22, "least_direct_gap_eV": 0.59, "magnetic_order": "none"}, "measured": ["Measured at 300 K: a = 5.673 Å, b = 7.275 Å and c = 7.557 Å (Fischer et al., Inorganic Chemistry, 2014; COD 4340532). The relaxed volume is 0.7% larger. In the measured cell, the relaxed fractional coordinates put every atom within 0.03 Å of its measured place."], "notes_on_the_results": {"notes": ["Relaxed ZnAs: space group Pbca, 16 atoms in the primitive cell, 19.62 Å³ per atom, 5.94 g/cm³", "Neighbours: Zn has 4 As at 2.47 to 2.71 Å and 1 Zn at 2.68 Å [ZnAs₄, with angles of 88 to 132°]. As has 1 As at 2.45 Å and 4 Zn at 2.47 to 2.71 Å.", "Formation energy: −0.128 eV per atom, from hcp Zn (space group P6_3/mmc) and grey As (space group R-3m).", "Magnetism: no moments survive from a start with parallel spins.", "Band gap (vdW-DF3-opt2): 0.22 eV, indirect, from a point near k = (0.43, 0, 0) to a point near k = (0.27, 0.23, 0.12). At their nearest, the two edges' k-points lie 0.28 Å⁻¹ apart. The least direct gap is 0.59 eV, at a point near k = (0.46, 0, 0). Here k is in the reciprocal axes of the conventional cell."]}, "run_times": {"this_calculation": ["VASP, vdW-DF3-opt2 single point, 3 runs (16 atoms): from 73 s (16 k-points, spin-polarised, light settings) to 2.2 min (64 k-points) on 32 vCPUs (AMD EPYC), summing to 4.9 min.", "The learned potential PET-OMat, finite-difference Hessian to precondition DFT's relaxation, 2 runs (16 atoms): 9 to 10 s each on 4 vCPUs (AMD EPYC).", "VASP, vdW-DF3-opt2 relaxation, 2 runs (16 atoms): 2.5 min (72 k-points, 3 steps) and 4.2 min (36 k-points, 5 steps) on 32 vCPUs.", "VASP, vdW-DF3-opt2 single point with band energies (16 atoms, 72 k-points, bands at 168 k-points): 4.8 min on 32 vCPUs (AMD EPYC).", "Together these used 8.8 vCPU-hours."]}}